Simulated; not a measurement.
{"formula": "ThC2", "space_group": "C2/c", "property": "relaxed structure and ground state", "method": {"name": "BLYP", "program": "dft", "in_general": "The crystal is relaxed with density functional theory in a plane-wave PAW code, using BLYP, a GGA functional, with spin. DFT starts from a learned potential's guess (PET-MAD or PET-OMat) where that lies near the starting structure, and from the starting structure too where the guess goes far. A few collinear magnetic orders are tried wherever a moment survives, and the relaxation keeps the starting symmetry unless such an order lowers it. All this is at 0 K, for perfectly ordered crystals, without zero-point energy, spin–orbit coupling, a Hubbard U or long-range dispersion forces."}, "notes": ["Thorium has no stable isotope, so this crystal is radioactive."], "values": {"volume_Å3_per_atom": 16.48, "density_g_per_cm3": 8.6, "formation_energy_eV_per_atom": -0.349, "band_gap_eV": 0.0, "magnetic_order": "none"}, "structure": {"cell": {"a": 6.833, "b": 4.327, "c": 6.874, "beta": 103.34}, "sites": [["Th", "4e", 0, 0.2211, 0.25], ["C", "8f", 0.2, 0.3643, 0.9467]], "relaxed_in": "BLYP", "starting_structure": "a calculated one from the Materials Project", "before_relaxation": {"space_group": "C2/c", "cell": {"a": 6.728, "b": 4.269, "c": 6.728, "beta": 103.74}, "sites": [["Th", "4e", 0, 0.2111, 0.25], ["C", "8f", 0.1994, 0.3677, 0.9469]]}}, "notes_on_the_results": {"notes": ["Relaxed ThC₂: space group C2/c, 6 atoms in the primitive cell, 16.48 Å³ per atom, 8.60 g/cm³", "Neighbours: Th has 10 C at 2.46 to 3.04 Å and 6 Th (2 at 3.93 and 4 at 4.04 Å). C has 1 C at 1.32 Å and 5 Th at 2.46 to 3.04 Å.", "Formation energy: −0.349 eV per atom, from fcc Th (space group Fm-3m) and graphite (space group P6_3/mmc).", "Magnetism: no moments. No lower state came from starting with parallel spins.", "Band gap (BLYP): none, so it is a metal. The density of states at the Fermi level, averaged over about 0.1 eV, is 0.39 per eV per atom."]}, "run_times": {"this_calculation": ["BLYP single point, 5 runs (6 atoms): from 5 s (108 k-points, spin-polarised) to 9 s (864 k-points) on 4 vCPUs (AMD EPYC), summing to 33 s.", "BLYP relaxation, 2 runs (6 atoms): 9 s (486 k-points, 6 steps) and 10 s (864 k-points, 5 steps) on 16 vCPUs.", "BLYP single point with band energies (6 atoms, 486 k-points, bands at 554 k-points): 6 s on 16 vCPUs (AMD EPYC).", "Together these used 8.9 vCPU-minutes."]}}